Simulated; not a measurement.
{"material": "amorphous Si₆₅La₃₅ oxide", "nominal_atomic_percent": {"La": 12.39, "O": 64.6, "Si": 23.01}, "how_its_cells_were_made": "The learned potential PET-MAD-S 1.6 cooled 6 melts of about 98 atoms (starting temperature 3600 to 4200 K) at 80 to 92 K/ps, with its pressure corrected to DFT's, to 45% of their starting temperature, and then to 300 K in a few ps. VASP, in r²SCAN+rVV10 without spin, then relaxed each glass's atoms and volume at 0 K. Springs kept the hot anions from pairing. So fast a quench leaves more disorder than a real glass has, and the composition may really crystallise or unmix.", "cell": "Number 5 of 6. One cell's values scatter about the glass's.", "atoms_in_the_cell": {"La": 12, "O": 64, "Si": 23}, "structure": {"method": "A learned potential's quench, last relaxed in r²SCAN+rVV10 by our DFT code.", "cubic_cell_side_angstrom": 11.202, "positions_angstrom": {"La": [[9.09, 6.1, 1.82], [2.54, 1.67, 9.44], [10.11, 6.53, 9.33], [7.96, 1.32, 11.01], [4.86, 10.26, 0.93], [7.68, 9.01, 3.88], [3.19, 5.01, 3.14], [10.55, 10.56, 8.97], [5.2, 4.48, 6.46], [1.79, 7.41, 0.88], [8.98, 5.02, 5.36], [6.32, 1.96, 3.6]], "O": [[10.23, 6.74, 4.3], [3.65, 5.38, 9.76], [8.03, 0.5, 6.39], [7.69, 8.44, 6.17], [9.13, 8.47, 1.83], [6.15, 5.2, 9.15], [10.57, 5.84, 7.13], [5.4, 10.04, 7.85], [9.33, 10.83, 0.32], [2.65, 9.61, 0.36], [6.84, 4.2, 4.23], [6.15, 8.43, 1.9], [4.73, 3.28, 2.37], [0.29, 8.84, 7.75], [7.16, 5.84, 6.6], [9.59, 4.25, 9.33], [1.35, 4.02, 9.99], [1.21, 0.49, 7.88], [1.45, 10.17, 5.73], [4.54, 9.63, 5.43], [3.63, 3.43, 5.05], [8.92, 2.17, 4.62], [8.33, 2.97, 7.36], [5.78, 1.33, 1.1], [5.72, 7.13, 10.87], [4.4, 3.3, 8.5], [10.94, 5.47, 0.46], [5.39, 3.6, 11.01], [10.14, 8.6, 10.51], [0.86, 5.01, 5.24], [7.69, 6.55, 3.85], [0.26, 9.51, 1.27], [2.1, 2.59, 3.19], [7.42, 7.41, 8.68], [3.96, 0.9, 4.37], [3.94, 6.95, 1.59], [2.18, 4.96, 1.06], [9.68, 1.61, 9.09], [6.66, 10.58, 10.29], [1.41, 6.62, 3.17], [1.36, 6.64, 9.75], [5.0, 5.98, 4.37], [8.15, 6.16, 10.82], [1.93, 4.97, 7.68], [8.32, 2.16, 2.04], [2.97, 8.77, 7.35], [3.28, 2.11, 0.38], [9.04, 10.79, 4.1], [6.13, 2.33, 6.12], [1.34, 7.55, 5.64], [10.83, 1.7, 3.02], [10.56, 0.56, 6.12], [0.53, 2.86, 0.96], [4.32, 0.29, 9.7], [6.64, 1.17, 8.51], [5.29, 7.58, 7.04], [6.25, 5.75, 1.97], [1.73, 1.62, 5.57], [9.68, 4.17, 3.13], [0.94, 0.11, 10.52], [1.6, 0.47, 1.82], [3.62, 9.92, 2.88], [5.98, 10.79, 3.58], [10.98, 3.32, 7.22]], "Si": [[2.88, 2.1, 4.56], [0.97, 0.41, 6.3], [5.51, 7.08, 1.3], [9.71, 3.04, 8.32], [0.6, 6.58, 4.57], [9.89, 9.37, 0.73], [4.44, 10.52, 4.08], [7.25, 1.75, 7.1], [1.38, 10.57, 0.67], [4.7, 2.58, 0.91], [1.0, 1.9, 2.19], [6.38, 5.64, 3.63], [9.2, 0.64, 5.26], [5.73, 11.07, 9.06], [0.53, 4.76, 6.84], [9.48, 2.58, 3.08], [4.88, 4.31, 9.65], [6.94, 7.38, 7.07], [4.52, 9.02, 6.93], [2.11, 5.33, 9.27], [6.87, 6.48, 9.92], [0.89, 4.32, 0.37], [1.47, 8.8, 6.66]]}}, "density": {"method": "The volume that VASP's r²SCAN+rVV10 gave after the learned potential's quench.", "known_error": "It was 4% from the measured density (root mean square) in 45 oxide glasses and dense films.", "g_per_cm3": 3.94}, "thermal_conductivity": {"method": "Calculated by the harmonic theory of Allen and Feldman, in r²SCAN+rVV10 without spin, by our plane-wave PAW DFT code. That relaxed the cell's atoms again at its volume, to 0.003 eV/Å, and found its force constants by perturbation theory, at 500 eV and Γ. They were interpolated to 4×4×4 wavevectors, with the long-ranged forces of the Born charges. A mode's diffusivity sums its couplings to the others by the heat flux, and we gave that sum's delta function a Gaussian's standard deviation of 1.3 meV, which is four spacings of the lower half of the modes. The modes have Bose–Einstein statistics, and the structure is frozen at every temperature. Anharmonicity, the long free paths of sound waves, any electrons' heat and a film's interfaces are left out.", "known_error": "It usually reads low, and it failed its check on films. For about 55 bulk oxide glasses at room temperature, it gave a median 0.8 of the measured value, and 0.65 to 1.1 for eight in ten. About a quarter of those were measured as diffusivities, which we multiplied by our own heat capacities. For 19 oxide and nitride films the median was 0.8 too, but that range was 0.5 to 1.6, and it predicted the changes between one laboratory's films no better than assuming none. In–Zn and In–Ga–Zn oxides read 0.45 to 0.75, and no oxide of Hf or Zr could be checked. Other temperatures are nearly unchecked, and the cold values can be much lower still, as Si₃N₄'s was at 100 K.", "at_300_k_w_per_m_k": 0.638, "along_x_y_and_z_at_300_k_w_per_m_k": [0.614, 0.605, 0.697], "by_temperature_w_per_m_k": {"100 K": 0.344, "150 K": 0.458, "200 K": 0.538, "250 K": 0.595, "300 K": 0.638, "400 K": 0.699, "500 K": 0.737, "600 K": 0.761}}, "dielectric_response": {"method": "Perturbation theory in r²SCAN+rVV10 by our DFT code, on a shifted 2×2×2 mesh, with the ions' part from the harmonic modes at Γ. One soft mode can dominate that part in a cell.", "known_error": "These weren't themselves checked against measurements. In 356 oxide cells both constants were a median 2% above those of a method in VASP, whose static constant erred by about 25% against measured oxides. That one was 1.6 to 1.8 times too high for five of nine films with much La or Zr, and only 0.4 to 0.6 of the four highest measured constants, those of Nb₂O₅, SrTa₂O₆, LaLuO₃ and a bismuth borate.", "electronic_dielectric_constant": 2.92, "static_dielectric_constant": 9.13, "mean_born_charges_e": {"La": 3.95, "O": -1.92, "Si": 3.27}}, "run_times": ["r²SCAN+rVV10 relaxation, perturbation theory with a field and Allen–Feldman sums in our DFT code (99 atoms): 512 s on 16 vCPUs (AMD EPYC)."]}